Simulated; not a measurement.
{"formula": "PbC10N2H8Br2", "space_group": "C2/m", "property": "refractive index and optical absorption", "method": {"name": "r²SCAN+rVV10 by independent particles, moved to HSE06's gap, without excitons, local fields, phonons or spin–orbit coupling", "program": "dft", "known_error": "In our tests on 54 crystals with direct gaps over 1.2 eV, it missed the refractive index measured below the gap by 3% on average, while Abbe numbers were about a quarter too high, and absorption near the edge was often only half the measured."}, "notes": ["Local fields would lower the index and the absorption most for light polarised perpendicular to its layers. In our tests on four layered semiconductors, that index less the one within the layers was 0.2 to 0.6 too high, so a large birefringence may be half the real one, and a small one many times too small or of the wrong sign. If p, d or f levels of Pb form a band edge, spin–orbit coupling mixes them, which can brighten a weak or forbidden transition, though not one that parity forbids, and can shrink the spread between polarisations.", "The onsets share the error of HSE06's gap. In our tests on 150 semiconductors to which it gave 1 to 4 eV, HSE06 missed the measured gap by 0.3 eV on average, and was up to about 1 eV too narrow in ionic ones.", "In our tests on five halides of Tl or Pb, HSE06's gap with the coupling was 0.4 to 1.0 eV narrower than the measured one.", "Coordinates of k are in the reciprocal axes of the conventional cell.", "The remaining notes are on the crystal's structure and ground state.", "Without spin–orbit coupling, the gap in r²SCAN+rVV10 of a halide of Tl or Pb is typically about 10% too narrow."], "caution": "Some of these results are doubtful; see the notes after them.", "values": {"refractive_index_at_long_wavelengths": 1.92, "electronic_permittivity": 3.68, "refractive_index_at_589_nm": 1.99, "refractive_index_at_589_nm_by_polarisation": {"at 29° from c": 1.8, "along b": 2.07, "at 22° from a": 2.09}, "birefringence_at_long_wavelengths": 0.261, "birefringence_at_589_nm": 0.287, "abbe_number": 16, "onset_of_direct_absorption_at_1_per_μm_eV": 3.2, "onset_above_band_gap_eV": 0.18, "onset_of_direct_absorption_at_10_per_μm_eV": 4.26, "direct_absorption_at_589_nm_per_μm": 0, "efficiency_of_an_ideal_solar_cell_0.5_μm_thick_by_direct_absorption_percent": 1.6}, "structure": {"cell": {"a": 12.064, "b": 12.419, "c": 4.135, "beta": 97.69}, "sites": [["N", "4g", 0, 0.2146, 0], ["H", "8j", 0.1475, 0.2228, 0.8], ["H", "8j", 0.1551, 0.4202, 0.7921], ["Pb", "2a", 0, 0, 0], ["C", "4g", 0, 0.4405, 0], ["C", "8j", 0.0823, 0.2701, 0.8902], ["C", "8j", 0.0856, 0.3815, 0.8858], ["Br", "4i", 0.1825, 0, 0.5722]], "relaxed_in": "r²SCAN+rVV10", "starting_structure": "a measured one from the Crystallography Open Database"}, "ground_state": {"method": "r²SCAN+rVV10", "program": "dft", "energy_above_hull_meV_per_atom": 192, "magnetic_order": "none"}, "notes_on_the_results": {"notes": ["Every transition is moved up by 0.72 eV, which makes the least direct gap 3.16 eV, as in HSE06. The band gap in HSE06 is 3.02 eV, and without phonons nothing is absorbed between the two.", "The transition across r²SCAN+rVV10's least direct gap, at a point near k = (0.73, 0, −0.19), is weak: its Kane energy 2|p|²/m is 0.11 eV, as a mean over polarisations. The first transition at that point whose mean Kane energy is 1 eV or more lies 1.67 eV higher.", "Some polarisation reaches 1 per μm at 3.16 eV, but from 3.61 to 4.14 eV none does, and only at 4.23 eV do they all. The first polarisation lies at 37° from a and the last at 18° from c, 42° apart. In between, the strongest absorption falls back to 0.00 per μm, at 3.77 eV.", "Up to 10 eV, the mean ε₂, smoothed, has 5 peaks, of which the lowest in energy and the most prominent are 0.23 at 3.4 eV, 3.4 at 4.4 eV, 5.2 at 4.9 eV and 6.2 at 6.0 eV.", "Sunlight (AM1.5G) offers 1.7 mA/cm² above the band gap of 3.02 eV, of which a film 500 nm thick on a mirror, with no reflection at its front, absorbs 0.7 by direct transitions. With only the radiative loss of a perfect absorber with that gap, a film's efficiency would be 1.6%.", "Spin–orbit coupling, which is left out, narrows the least direct gap by 0.06 eV, and may move the onsets by as much.", "A weaker band lies below the main absorption, and the onset at 1 per μm may be either's."]}, "run_times": {"this_property": ["HSE06 single point with band energies (23 atoms, 32 k-points, bands at 2 k-points): 24 s on 16 vCPUs (AMD EPYC).", "r²SCAN+rVV10 single point with independent-particle optics, 2 runs (23 atoms, 64 k-points): 29 s (1 k-point for the optics, 33 empty bands) and 2.5 min (67 empty bands) on 16 vCPUs (AMD EPYC).", "Together these used 54 vCPU-minutes."]}}